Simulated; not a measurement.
{"formula": "LaAl(PO4)2", "space_group": "P-3", "property": "refractive index and optical absorption", "method": {"name": "r²SCAN by independent particles, moved to HSE06's gap, without excitons, local fields, phonons or spin–orbit coupling", "program": "dft", "known_error": "In our tests on 54 crystals with direct gaps over 1.2 eV, it missed the refractive index measured below the gap by 3% on average, while Abbe numbers were about a quarter too high, and absorption near the edge was often only half the measured."}, "notes": ["r²SCAN misplaces the f levels of La, so the transitions from or to them are unreliable.", "The onsets share the error of HSE06's gap. In our tests on 19 crystals other than halides to which it gave over 6 eV, HSE06 missed the measured gap, mostly an edge of absorption, by 0.65 eV on average, and was usually too narrow.", "The remaining notes are on the crystal's structure and ground state.", "The gap in r²SCAN is typically 20 to 30% too narrow, by our tests."], "caution": "Some of these results are doubtful; see the notes after them.", "structure": {"cell": {"a": 4.871, "c": 6.766}, "sites": [["La", "1a", 0, 0, 0], ["Al", "1b", 0, 0, 0.5], ["P", "2d", "1/3", "2/3", 0.2596], ["O", "2d", "1/3", "2/3", 0.0325], ["O", "6g", 0.0856, 0.3329, 0.3266]], "relaxed_in": "r²SCAN", "starting_structure": "a calculated one from the Alexandria database"}, "values": {"refractive_index_at_long_wavelengths": 1.68, "electronic_permittivity": 2.81, "refractive_index_at_589_nm": 1.69, "birefringence_at_long_wavelengths": 0.004, "birefringence_at_589_nm": 0.003, "abbe_number": 83, "onset_of_direct_absorption_at_1_per_μm_eV": 7.5, "onset_above_band_gap_eV": 0.07, "onset_of_direct_absorption_at_10_per_μm_eV": 7.61, "direct_absorption_at_589_nm_per_μm": 0, "efficiency_of_an_ideal_solar_cell_0.5_μm_thick_by_direct_absorption_percent": 0.0}, "ground_state": {"method": "r²SCAN", "program": "dft", "energy_above_hull_meV_per_atom": 24, "magnetic_order": "none"}, "notes_on_the_results": {"notes": ["Every transition is moved up by 2.45 eV, which makes the least direct gap 7.46 eV, as in HSE06. The band gap in HSE06 is 7.43 eV, and without phonons nothing is absorbed between the two.", "The transition across r²SCAN's least direct gap, at A, is forbidden or nearly so: its Kane energy 2|p|²/m is under 0.01 eV. The first transition at that point whose mean Kane energy is 1 eV or more lies 1.99 eV higher.", "The polarisations' onsets lie close together: their spread, from where one reaches 1 per μm to where all do, is 0.02 eV.", "Up to 14 eV, the mean ε₂, smoothed, has peaks of 0.97 at 8.0 eV, 3.1 at 12.4 eV and 3.3 at 13.1 eV.", "Spin–orbit coupling, which is left out, narrows the band gap by 0.07 eV, and may move the onsets by as much."]}, "run_times": {"this_property": ["HSE06 single point with band energies (12 atoms, 36 k-points, bands at 5 k-points): 13 s on 16 vCPUs (AMD EPYC).", "r²SCAN single point with independent-particle optics, 2 runs (12 atoms, 150 k-points): 12 s (1 k-point for the optics, 34 empty bands) and 11 min (45 empty bands) on 4 vCPUs (AMD EPYC).", "Together these used 48 vCPU-minutes."]}}